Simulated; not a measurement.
{"formula": "BaAg2RuCl8", "space_group": "P-1", "property": "magnetic ground state among collinear orders", "method": {"name": "r²SCAN+rVV10", "program": "dft", "known_error": "On insulators without a U in our tests, it told rightly whether a magnet has a net moment or is an antiferromagnet in 124 of 135, missed measured ordered moments by 0.4 μB on average, and gave an order to 9 of 22 that really have none. Its competing phases and elements may have used any of our builds. Put on one zero, their energies agreed within 0.13 meV per atom in nine of ten, but about one magnetic run in fifty ended in another state."}, "notes": ["The moments are spins alone, and a site's is that within a sphere whose radius is about 0.4 of its atom's shortest bond. That holds only a third to three quarters of a 4d or 5d ion's spin.", "A label such as Cl2 counts that element's sites, in the structure's order.", "Without a U, the gap in r²SCAN+rVV10 of a compound with moments on an open d shell can be several times too narrow."], "caution": "Some of these results are doubtful; see the notes after them.", "values": {"magnetic_order": "antiferromagnetic", "kind_of_order_is_decided_in_this_method": true, "net_moment_μB_per_formula_unit": 0.0, "site_moments_μB": {"Ru": [1.13, -1.13], "Cl2": [0.05, -0.05], "Cl3": [0.05, -0.05]}, "list_of_orders": [{"order": "the ground state's order (spins opposed in all of the Ru–Ru pairs at 6.15 Å, all at 6.31 Å and none at 7.81 Å)", "energy_meV_per_magnetic_atom": -15.8}, {"order": "spins opposed in none of the Ru–Ru pairs at 6.15 Å, all at 6.31 Å and all at 7.81 Å", "energy_meV_per_magnetic_atom": -14.6}, {"order": "spins opposed in all of the Ru–Ru pairs at 6.15 Å, all at 6.31 Å and all at 7.81 Å", "energy_meV_per_magnetic_atom": -12.4}, {"order": "spins opposed in none of the Ru–Ru pairs at 6.15 Å, all at 6.31 Å and none at 7.81 Å", "energy_meV_per_magnetic_atom": -10.9}, {"order": "parallel spins", "energy_meV_per_magnetic_atom": 0}]}, "structure": {"cell": {"a": 6.313, "b": 6.152, "c": 8.403, "alpha": 62.67, "beta": 90.03, "gamma": 83.88}, "sites": [["Ag", "2i", 0.478, 0.2472, 0.2319], ["Ba", "1a", 0, 0, 0], ["Ru", "1b", 0, 0, 0.5], ["Cl", "2i", -0.0027, 0.3315, 0.2072], ["Cl", "2i", 0.1703, 0.2214, 0.6132], ["Cl", "2i", 0.3251, 0.8339, 0.4509], ["Cl", "2i", 0.4648, 0.715, 0.0861]], "relaxed_in": "r²SCAN+rVV10", "starting_structure": "a calculated one from the Alexandria database"}, "ground_state": {"method": "r²SCAN+rVV10", "program": "dft", "energy_above_hull_meV_per_atom": 47}, "notes_on_the_results": {"notes": ["By their coarse meshes of k-points, the list's energies can be several meV off.", "The crystal's relaxation moved far from the starting structure.", "Spins are opposed in all of the Ru–Ru pairs at 6.15 Å and in all at 6.31 Å. The spins form alternating (111) layers, 4.5 Å apart. With its spins parallel, the net moment is 2.00 μB per formula unit, which counts the spin outside the spheres too.", "This is the lowest state found from 16 collinear starts. The list's distances and energies, per Ru, are from rougher runs with fewer k-points, on the structure relaxed from parallel spins. With the full k-points, and relaxed only where that promised a gain, this state lies 15.8 meV per Ru below parallel spins. Relaxing this order promised next to no gain, so its structure is the one to which the parallel start relaxed. The list leaves out further states, from −6.6 up.", "The ground state leaves out spin–orbit coupling, which is strong on Ru, and can change or remove the moments, and with them the order and any gap."]}}